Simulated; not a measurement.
{"formula": "SrMgZnF6", "space_group": "P-31c", "property": "point defect", "of": {"defect": "Sr on Zn's site"}, "method": {"name": "r²SCAN supercell at one k-point, searched from several starting structures in PBEsol, corrected for its size, and set against HSE06's band edges", "program": "VASP 6.6.1, with our DFT code for the band edges and the permittivity, and pydefect 0.10.1 for the correction"}, "notes": ["Charges from +2 to −2 were calculated, in a supercell of 72 atoms whose images lie 10.4 Å apart. There, at one mean-value k-point, away from Γ, VASP relaxed 14 defect structures with PBEsol, and then, with r²SCAN, the best at each charge that the defect held. A relaxation stops, often at its first step in the second functional, once it is predicted to gain under 4 meV more in the first or 8 meV in the second, and that gain is counted. One that runs out of steps may have up to 50 meV left. The size correction (after Kumagai and Oba) uses a static permittivity of 6.3 to 7.4 by axis.", "An electron that might trap itself beside it wasn't sought. Only the nearest neighbours are listed, so longer bonds may be left out.", "The remaining notes are on the crystal's structure and ground state.", "The gap of a halide in r²SCAN is typically 25 to 35% too narrow, by our tests."], "caution": "Some of these results are doubtful; see the notes after them.", "values": {"stable_charges": null, "transition_levels": null, "formation_energy_with_fermi_level_at_valence_band_top_eV": null, "formation_energy_with_fermi_level_in_mid_gap_eV": null}, "structure": {"cell": {"a": 5.268, "c": 10.397}, "sites": [["Sr", "2b", 0, 0, 0], ["Mg", "2c", "1/3", "2/3", 0.25], ["Zn", "2d", "2/3", "1/3", 0.25], ["F", "12i", 0.0065, 0.3696, 0.1439]], "relaxed_in": "r²SCAN", "starting_structure": "a calculated one from the Alexandria database"}, "ground_state": {"method": "r²SCAN", "program": "our DFT code", "energy_above_hull_meV_per_atom": 17, "magnetic_order": "none"}, "notes_on_the_results": {"notes": ["The band edges are HSE06's, by our DFT code, 7.9 eV apart. Aligned by the mean electrostatic potential, HSE06's valence-band top lies 1.34 eV below r²SCAN's, and its conduction-band bottom 0.42 eV above r²SCAN's, whose gap is 6.10 eV with the supercell's settings. Unless it is said below, a deep level stays put while those edges move, so its depth changes by that edge's shift.", "The defect's levels aren't settled, since at a charge of +2 a run didn't finish or didn't settle, and at a charge of −2 the whole cell rearranged. Started from the same rearrangement, the perfect supercell gains nothing that matters in PBEsol, so the rearrangement is the defect's own, and reaches too far for this cell.", "The study goes on without counting those runs of the defect, so none of the numbers below is settled. That leaves no calculated state at a charge of +2 and −2, though one there may be stable. It may lie far lower, so any formation energy below may be far too high, and any charge beyond those that were calculated is a guess. As the Fermi level rises through the gap, the defect's charge goes from +1 to 0. (+1/0) lies 1.36 eV above the valence-band top and 6.50 eV below the conduction-band bottom: its hole traps itself on a pair of F that were 2.88 Å apart. That comes from the closed shell's own orbital, counted from the band edge, which avoids the self-interaction that spreads such a carrier. This level moves with that edge, so HSE06's shift is no part of its depth. This study doesn't try the perfect crystal, which may trap a hole as deeply by itself.", "At a charge of 0, it has 6 F at 2.35 Å, where Zn had 6 F at 2.03 Å. At a charge of +1 the defect has the trapped hole. It is shared by two F, which close from 2.88 to 2.01 Å and hold 57% and 41% of its orbital.", "Formation energy, not settled: 1.55 eV with the Fermi level in mid-gap (0.19 eV at the valence-band top and 1.55 eV at the conduction-band bottom), under the conditions of growth that favour the defect most, with chemical potentials, counted from the elements at 0 K, of −4.95 eV for Sr and 0.00 eV for Zn, in equilibrium with solid SrF₂ from the Materials Project and solid ZnF₂ from the Materials Project. These energies put the crystal 17 meV per atom above its competing phases of other formulas, which is within the functional's error, so it is taken as level with them, which narrows the chemical potentials' range or fixes them.", "At a charge of +1 the defect can capture an electron from the conduction-band bottom, which frees 6.50 eV. Its luminescence isn't settled, since its levels aren't, so these numbers are only for information. The atoms then move, by 19.4 amu^½ Å in mass-weighted distance, and give 2.50 eV to phonons, so the emission peaks at 4.00 eV. Of that relaxation, 0.64 eV is the correction for the cell's size, mostly for the ions' polarisation beyond it. The motion and its forces are only those within the cell. By the forces that set off that motion, the phonons' mean energy is 55 meV, and so the Huang–Rhys factor is 46. That makes the band 0.87 eV wide at half its height in the cold, and 0.98 eV at 300 K. The two states' parabolas cross 1.6 eV up, which is the classical barrier to capture without light. Any error in HSE06's gap passes into these energies.", "At a charge of +2 and −2 at least one starting structure didn't settle, or rearranged the whole cell, and is left out.", "These further numbers aren't settled. A state at a charge of −2 isn't counted, since the whole cell rearranged. If it is counted, then by r²SCAN's own states, at 0 and −2, without the trapped one, (0/−2) lies 1.25 eV below the conduction-band bottom."], "on_the_method": {"known_error": "This sort of defect wasn't checked systematically, but donors' levels deeper than 0.1 eV were 0.4 eV from measured ones on average, and anion vacancies' 0.6 eV; formation energies were 0.5 eV off for Schottky and Frenkel pairs, nearly all in halides, and a like calculation of neutral oxygen vacancies was 0.8 eV off."}}, "run_times": {"this_property": ["Our DFT code, r²SCAN single point (18 atoms, 48 k-points): 7 s on 4 vCPUs (Intel Xeon).", "Our DFT code, HSE06 single point with band energies (18 atoms, 32 k-points, bands at 1 k-point): 26 s on 16 vCPUs (AMD EPYC).", "Our DFT code, r²SCAN single point with band energies (18 atoms, 75 k-points, bands at 4 k-points): 9 s on 4 vCPUs (Intel Xeon).", "Our DFT code, r²SCAN DFPT Γ-point phonons, permittivity and Born charges with their ground state (18 atoms, 48 k-points, further k-points of its own for the field's response): 34 s on 16 vCPUs (AMD EPYC).", "pydefect, finite-size charge corrections, 15 runs: 2 to 5 s each on 4 vCPUs (AMD EPYC), summing to 44 s.", "Its runs, timed or not, include those on the perfect crystal, and any on an element, but not those behind its hull of competing phases."]}}